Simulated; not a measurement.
{"formula": "La3B2N4", "space_group": "Immm", "property": "Raman spectrum", "method": {"name": "harmonic modes at Γ, from force constants by perturbation theory in r²SCAN", "program": "The DFT code, with our own scripts for the modes and their symmetries", "known_error": "In our tests on 8 metals, half of 23 measured Raman lines were met within 2.1%, but three were 13 to 15% off."}, "notes": ["Only a few kinds of bond are examined in naming a mode's motion, so it may also stretch others.", "The lines' areas aren't calculated.", "The k-points can move a metal's low modes far: in our tests a denser mesh raised one by half in one metal, and made a large imaginary one real in another."], "caution": "Some of these results are doubtful; see the notes after them.", "values": {"lines_allowed_by_symmetry": 12, "strongest_line_cm-1": null, "strongest_line_percent_of_area": null, "strongest_line_efficiency_1e-9_per_cm_per_sr": null, "total_efficiency_1e-9_per_cm_per_sr": null, "lines": [{"frequency_cm-1": 120, "symmetry": "B2g", "kinetic_energy_and_motion": "La 98%"}, {"frequency_cm-1": 138, "symmetry": "Ag", "kinetic_energy_and_motion": "La 100%"}, {"frequency_cm-1": 174, "symmetry": "B3g", "kinetic_energy_and_motion": "La 97%"}, {"frequency_cm-1": 250, "symmetry": "B3g", "kinetic_energy_and_motion": "N 93%; turns B₂N₄ groups"}, {"frequency_cm-1": 274, "symmetry": "B1g", "kinetic_energy_and_motion": "N 89%; turns B₂N₄ groups"}, {"frequency_cm-1": 296, "symmetry": "B2g", "kinetic_energy_and_motion": "N 98%; turns B₂N₄ groups"}, {"frequency_cm-1": 486, "symmetry": "Ag", "kinetic_energy_and_motion": "N 84%, B 16%; bends B₂N₄ groups"}, {"frequency_cm-1": 506, "symmetry": "B3g", "kinetic_energy_and_motion": "N 82%, B 18%; bends B₂N₄ groups"}, {"frequency_cm-1": 692, "symmetry": "B1g", "kinetic_energy_and_motion": "B 89%; bends B₂N₄ groups"}, {"frequency_cm-1": 710, "symmetry": "Ag", "kinetic_energy_and_motion": "N 72%, B 28%; stretches B–B"}, {"frequency_cm-1": 944, "symmetry": "Ag", "kinetic_energy_and_motion": "B 57%, N 43%; stretches B–N symmetrically"}, {"frequency_cm-1": 1053, "symmetry": "B3g", "kinetic_energy_and_motion": "B 77%, N 23%; stretches B–N antisymmetrically"}], "optical_modes_by_where_symmetry_allows_them": {"Raman": "4Ag + 2B1g + 2B2g + 4B3g", "infrared": "4B1u + 4B2u + 3B3u", "neither Raman nor infrared": "Au"}}, "structure": {"cell": {"a": 3.632, "b": 6.418, "c": 11.003}, "sites": [["La", "2a", 0, 0, 0], ["La", "4j", 0.5, 0, 0.2993], ["B", "4h", 0, 0.1417, 0.5], ["N", "8l", 0, 0.2542, 0.3829]], "relaxed_in": "r²SCAN", "starting_structure": "a calculated one from the Materials Project"}, "ground_state": {"method": "r²SCAN", "program": "dft", "energy_above_hull_meV_per_atom": 0, "magnetic_order": "none"}, "notes_on_the_results": {"notes": ["In r²SCAN the crystal has no gap, so any laser would be in resonance.", "A separate calculation of its harmonic spectrum, by frozen waves, found no imaginary mode at its own wavevectors."]}, "run_times": {"this_property": ["r²SCAN DFPT Γ-point phonons with their ground state (9 atoms, 768 k-points): 5.2 min on 16 vCPUs (AMD EPYC)."]}}